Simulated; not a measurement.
{"formula": "BaCaF4", "space_group": "P4/mmm", "property": "orbital make-up of the electronic states", "method": {"name": "r²SCAN, with Löwdin's projections of the states", "program": "our DFT code", "known_error": "In our tests on 61 crystals, our DFT code and VASP agreed within 0.05 eV on a centre and 1 point on a share nine times in ten, but another choice of orbitals often changes a share by 10 to 60% of itself, and typically moves a centre by 0.1 eV, or by 0.3 for an early metal's d and 0.7 for a metal's p."}, "notes": ["Our DFT code projects the states on free atoms' orbitals, made orthogonal by Löwdin's method, and our own script averages over energy, so counts and shares are approximate.", "A shell's centre is the mean energy of the middle 80% of its filled states, over all its element's atoms, and its marks are the means around their 10% and 90% points. Its count includes its share of the bonds, so a formally empty shell has one too.", "What a shell has below the lowest energy that is counted, as in the 2s bands of N, O and F, is left out, so its count can be short.", "Energies are from the valence-band top, and states are counted down to −12 eV, or −17 for Ba 5p. A shell may have gaps between its marks, so its centre is a mean and needn't be a level. Weight in a distant band can pull a mark far out, and the centre too.", "The shares of the highest filled and the lowest empty state are means over any states that are degenerate with them. Those within 0.3 eV can differ, since a flatter band nearby can outweigh that state.", "The rest of the states lies in shells that aren't named, such as most elements' outer s, or in no orbital, as between the atoms. At the lowest empty state it is so large that the named shells are a poor description. Most metals' empty p shells aren't projected on, so their neighbours' counts and shares take in part of that weight.", "The empty d shells of Ba and Ca are projected on for the shares, and not for the counts.", "The d shells of Ba and Ca are wide enough to take in part of the neighbours' states, so their weight in the filled states can be too high.", "These states are calculated without spin–orbit coupling, which would split Ba 5p.", "The remaining notes are on the crystal's structure and ground state.", "The gap of a halide in r²SCAN is typically 25 to 35% too narrow, by our tests."], "values": {"filled_shells": {"Ba 5p": {"electrons_per_atom": 5.9, "centre_eV": -8.21, "lower_mark_eV": -8.4, "upper_mark_eV": -6.1}, "F 2p": {"electrons_per_atom": 5.8, "centre_eV": -1.03, "lower_mark_eV": -1.8, "upper_mark_eV": -0.3}}, "shares_within_0.3_eV_of_the_valence_band_top_percent": {"F 2p": 95, "the rest": 5}, "shares_within_0.3_eV_of_the_conduction_band_bottom_percent": {"Ba 5d": 44, "Ca 3d": 9, "F 2p": 8, "the rest": 39}, "shares_of_the_highest_filled_state_percent": {"F 2p": 95, "the rest": 5}, "shares_of_the_lowest_empty_state_percent": {"Ba 5d": 26, "Ca 3d": 7, "F 2p": 5, "the rest": 62}}, "structure": {"cell": {"a": 4.072, "c": 5.965}, "sites": [["Ba", "1a", 0, 0, 0], ["Ca", "1d", 0.5, 0.5, 0.5], ["F", "4i", 0, 0.5, 0.2772]], "relaxed_in": "r²SCAN", "starting_structure": "a calculated one from the Alexandria database"}, "ground_state": {"method": "r²SCAN", "program": "our DFT code", "energy_above_hull_meV_per_atom": 63, "magnetic_order": "none"}, "notes_on_the_results": {"notes": ["The highest energy at which Ba 5p holds most of the states is −7.74 eV, and the next band begins 5.25 eV above that."]}, "run_times": {"this_property": ["Our DFT code, r²SCAN single point with density of states, 2 runs (6 atoms, 180 k-points, 1,960-point k-mesh for the density of states): 16 s each on 4 vCPUs (AMD EPYC).", "Of these, the runs added for the analysis of the shells (methods run: r²SCAN) used 64 vCPU-seconds.", "Of these, the runs added for the analysis of the band edges (methods run: r²SCAN) used 64 vCPU-seconds.", "A calculation may also rest on runs that weren't added for it."]}}